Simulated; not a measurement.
{"formula": "Ca6Pt2In", "space_group": "Immm", "property": "magnetic ground state among collinear orders", "method": {"name": "r²SCAN", "program": "dft", "known_error": "On metals with no moment on V to Ni or in an f shell in our tests, it told rightly whether a magnet has a net moment or is an antiferromagnet in 4 of 7, gave moments to 7 of 18 that have no magnetic order, and made weak magnets' moments several times too large. Its competing phases and elements may have used any of our builds. Put on one zero, their energies agreed within 0.13 meV per atom in nine of ten, but about one magnetic run in fifty ended in another state."}, "notes": ["The moments are spins alone, and a site's is that within a sphere whose radius is about 0.4 of its atom's shortest bond.", "A label such as Pt1 counts that element's sites, in the structure's order.", "The values with spin–orbit coupling rest on a further run, with no atom moved and the spins started along c. All the others leave it out."], "caution": "Some of these results are doubtful; see the notes after them.", "values": {"magnetic_order": "ferromagnetic", "kind_of_order_is_decided_in_this_method": true, "net_moment_μB_per_formula_unit": 0.65, "magnetisation_T": 0.029, "site_moments_μB": {"Pt1": 0.04, "In1": 0.07, "In2": 0.09}, "spin_polarisation_at_fermi_level_percent": -16, "with_spin_orbit": {"net_spin_moment_μB_per_formula_unit": 0.71}, "without_it_on_the_same_k_points": {"net_spin_moment_μB_per_formula_unit": 0.65}, "list_of_orders": [{"order": "parallel spins", "energy_meV_per_magnetic_atom": 0}, {"order": "no moments", "energy_meV_per_magnetic_atom": 14.4}]}, "structure": {"cell": {"a": 9.622, "b": 9.769, "c": 11.069}, "sites": [["Ca", "8l", 0, 0.3038, 0.2445], ["Ca", "8m", 0.1788, 0, 0.1568], ["Ca", "8n", 0.2937, 0.3225, 0], ["Pt", "4g", 0, 0.1965, 0], ["Pt", "4i", 0, 0, 0.3675], ["In", "2b", 0, 0.5, 0.5], ["In", "2d", 0.5, 0, 0.5]], "relaxed_in": "r²SCAN", "starting_structure": "a calculated one from the Alexandria database"}, "ground_state": {"method": "r²SCAN", "program": "dft", "energy_above_hull_meV_per_atom": 45}, "notes_on_the_results": {"notes": ["By their coarse meshes of k-points, the list's energies can be several meV off.", "The polarisation is averaged over about 0.1 eV, and is negative since it favours the minority spin.", "DFT often gives a metal weak moments that the real one lacks, so this one's may not be real.", "This is the lowest state found from six collinear starts. The list's distances and energies, per In, are from rougher runs with fewer k-points, on the structure relaxed from parallel spins. With the full k-points, and relaxed only where that promised a gain, the best other state lies 12.4 meV per In higher. Most of the moment lies outside the spheres of the atoms that count as magnetic, so these energies aren't couplings between those atoms' spins."]}}